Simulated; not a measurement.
{"formula": "Sr2InAl3", "space_group": "Cm", "property": "relaxed structure and formation energy", "method": {"name": "r²SCAN", "program": "dft", "known_error": "On alloys and other crystals with few anions or none in our tests, it missed measured formation enthalpies by 0.05 eV per atom and volumes by 1.5% on average. Its competing phases and elements may have used any of our builds. Put on one zero, their energies agreed within 0.13 meV per atom in nine of ten, but about one magnetic run in fifty ended in another state."}, "notes": ["A learned potential took the relaxation's first steps, and DFT finished it. No distortion of lower symmetry was looked for, except any that an order of spins or orbitals brings, so the crystal may be unstable against one.", "The hull is built from a list of measured and predicted phases of these elements, in the same method. Most of those were relaxed by a learned potential and then loosely by DFT, which in a few left the potential's cell as it was.", "The states at the Fermi level are averaged over about 0.1 eV.", "A label such as Sr1 counts that element's sites, in the structure's order.", "The formation energy is relative to fcc Sr (ferromagnetic in r²SCAN, unlike the real metal; the moments lower that metal by about 8 meV per Sr atom), tetragonal In and fcc Al.", "Our list of phases has no other structure of this formula, so none was compared.", "The relaxed crystal is itself among the listed phases, one from the Materials Project."], "values": {"formation_energy_eV_per_atom": -0.371, "energy_above_hull_meV_per_atom": 9, "cohesive_energy_eV_per_atom": 3.17, "band_gap_eV": 0.0, "states_at_fermi_level_per_eV_per_atom": 0.2, "unenhanced_sommerfeld_coefficient_mJ_per_K2_per_mol_of_atoms": 0.48, "density_g_per_cm3": 3.91, "volume_Å3_per_atom": 26.23, "magnetic_order": "none", "dimensions_of_bonding": 3, "is_polar": true, "nearest_neighbours_Å": {"Al–Al": 2.74, "In–Al": 2.87, "Sr–Al": 3.27, "Sr–In": 3.31}, "neighbours": {"Sr1": "9 Al at 3.27 to 3.60 Å, 3 In (1 at 3.50 and 2 at 3.60 Å) and 4 Sr (1 at 4.06, 2 at 4.07 and 1 at 4.09 Å)", "Sr2": "3 In (2 at 3.31 and 1 at 3.42 Å), 9 Al at 3.33 to 3.70 Å and 4 Sr (1 at 4.06, 2 at 4.07 and 1 at 4.09 Å)", "In": "4 Al (2 at 2.87, 1 at 2.88 and 1 at 3.01 Å) and 6 Sr at 3.31 to 3.60 Å", "Al1": "3 Al (1 at 2.74 and 2 at 2.80 Å), 1 In at 3.01 Å and 6 Sr at 3.33 to 3.60 Å", "Al2": "2 Al at 2.74 and 2.85 Å, 2 In at 2.87 Å and 6 Sr at 3.27 to 3.62 Å", "Al3": "3 Al (2 at 2.80 and 1 at 2.85 Å), 1 In at 2.88 Å and 6 Sr at 3.30 to 3.70 Å"}, "lowest_mixture_of_other_formulas": [{"formula": "SrAl2", "space_group": "Imma", "share_of_atoms": 0.75, "formation_energy_eV_per_atom": -0.3, "structure_is_from": "the Materials Project"}, {"formula": "SrIn2", "space_group": "P6_3/mmc", "share_of_atoms": 0.25, "formation_energy_eV_per_atom": -0.621, "structure_is_from": "the Materials Project"}], "energy_above_that_mixture_meV_per_atom": 9}, "structure": {"cell": {"a": 11.321, "b": 4.865, "c": 7.996, "beta": 134.38}, "sites": [["Sr", "2a", 0, 0, 0], ["Sr", "2a", 0.0962, 0, 0.5968], ["In", "2a", 0.3888, 0, 0.5771], ["Al", "2a", 0.388, 0, 0.2001], ["Al", "2a", 0.7017, 0, 0.3827], ["Al", "2a", 0.7169, 0, 0.0422]], "relaxed_in": "r²SCAN", "before_relaxation": {"source": "a calculated one from the Materials Project", "space_group": "Cm", "cell": {"a": 11.333, "b": 4.866, "c": 8.005, "beta": 134.44}, "sites": [["Sr", "2a", 0, 0, 0], ["Sr", "2a", 0.0959, 0, 0.5963], ["In", "2a", 0.3883, 0, 0.5767], ["Al", "2a", 0.3873, 0, 0.1991], ["Al", "2a", 0.7017, 0, 0.383], ["Al", "2a", 0.717, 0, 0.0416]]}}, "notes_on_the_results": {"notes": ["No moments survive from a start with parallel spins.", "Its electrons could fill whole bands, but these overlap the next by at least 0.85 eV."]}, "run_times": {"relaxation_and_ground_state": ["The learned potential PET-MAD, first guess at the structure, which DFT may not use (6 atoms): 9 s on 4 vCPUs (AMD EPYC).", "r²SCAN single point, 4 runs (6 atoms): from 10 s (245 k-points, light settings) to 31 s (245 k-points, spin-polarised, light settings) on 4 vCPUs (Intel Xeon), summing to 72 s.", "r²SCAN relaxation (6 atoms, 256 k-points, 5 steps): 26 s on 4 vCPUs (Intel Xeon 6975P-C).", "r²SCAN single point with band energies (6 atoms, 300 k-points, bands at 368 k-points): 48 s on 4 vCPUs (Intel Xeon 6975P-C).", "Together these used 10 vCPU-minutes."]}}